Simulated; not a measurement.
{"property": "adsorption energy beyond DFT", "adsorbate": "AlCl3", "adsorbate_name": "aluminium trichloride", "adsorbate_formula": "AlCl3", "surface": "α-quartz SiO₂(10-10) with 7.6 vicinal silanols per nm²", "series": ["Adsorption of the methylaluminium chlorides on α-quartz SiO₂(10-10) with 7.6 vicinal silanols per nm², changing the number of Cl", "Adsorption of compounds of Al on α-quartz SiO₂(10-10) with 7.6 vicinal silanols per nm², changing the ligands", "Adsorption of AlCl3 on hydroxylated SiO₂, changing its form and face"], "definition": "The energy of the slab with one adsorbate, less those of the relaxed clean slab and the free adsorbate, so that a negative one means binding. It has no zero-point, thermal or spin–orbit term.", "slab": "The slab was cut from the bulk crystal, with six planes of Si. Its lowest layers are held at the bulk's places, and their cut bonds are capped with OH. Its top was annealed with the learned potential PET-MAD-S 1.6, and r²SCAN+rVV10 then chose among several forms. Its cell has 30 Si, 70 O and 20 H, and one adsorbate on one side, which is 0.76 per nm².", "structures": "A value beyond DFT is from single points on r²SCAN+rVV10's lattice and structures, and not at its own minimum. The structure with the adsorbate is the lowest found in which it stays whole, from poses that learned potentials proposed. Its Al is bonded to 1 O of the surface. It accepts 2 hydrogen bonds.", "methods": {"RPA": "Exact exchange and the RPA's correlation on PBEsol's orbitals, with PAW, cutoffs of 570 eV for the orbitals and 200 eV for the response, and the DFT code's own corrections for that cutoff and for the mesh. It takes the whole slab, without spin, in a cell 22 Å high, with the Γ point, and the free adsorbate in a box. rSE adds renormalised single excitations.", "CCSD(T)-corrected": "The slab's value in RPA+rSE, plus CCSD(T)'s less RPA+rSE's on the slab's atoms that lie round the adsorbate, which are cut alike from the clean slab. With H on their 11 cut bonds they make a cluster of 5 separate pieces, H8O7Si3, H4OSi and 3 × H2O. CCSD(T) is MP2, extrapolated from triple- and quadruple-zeta sets with half of the counterpoise correction, plus its difference from MP2 in the smaller set, with frozen cores, frozen natural orbitals and a tolerance of 1 meV. The sets are correlation-consistent, with diffuse functions on Cl and O. The cluster's RPA is extrapolated like its MP2, and its functionals take the larger set.", "the functionals": "Plane-wave PAW DFT, with a dipole correction and Gaussian smearing of 0.01 eV, extrapolated to none. r²SCAN+rVV10 relaxed the slabs at a cutoff of 570 eV with the Γ point. rev-vdW-DF2, RPBE-D3, HSE06-D3 and ωB97M-V are self-consistent single points on those structures, at 510 eV (570 for ωB97M-V). D3 is the dftd3 library's, with zero damping for RPBE and Becke–Johnson damping for HSE06. The free adsorbate is in a box, at Γ. The DFT code's cutoffs are the middle of a smooth edge, and its single points have its search for lower electronic states. The slab's runs have no spin, and that with the adsorbate was tested for a magnetic state."}, "known_errors": {"beyond DFT": "This sort of face and adsorbate is unchecked against measurements. Against 14 measured energies of small molecules on hydroxylated silica, CCSD(T)-corrected erred by 0.43 eV (79%) on average, nearly all by binding too strongly, which missed our marks; r²SCAN+rVV10 erred by 0.51 eV (95%) in the same cases. All but one set a powder against the best site of one patch of glass, which is a hollow or a strained Si. In tests of convergence alone, a finer mesh or a higher response cutoff moved the RPA by 0.01 eV (1%) on average. A larger cluster moved the corrected value by 0.01 eV (1%). It also keeps the difference between RPA+rSE in plane waves and in Gaussians, which was 0.02 eV (2%) on average and 0.09 eV at most.", "the functionals": "Against 14 measured energies of small molecules on hydroxylated silica, r²SCAN+rVV10 failed our check. It missed them by 0.51 eV on average (95% of their mean), mostly binding too strongly, and changes between like cases by 0.30 eV (326%). The other methods' errors in the energies were 83% in rev-vdW-DF2, 78% in RPBE-D3, 101% in HSE06-D3 and 93% in ωB97M-V. All but one of those cases set a powder against the best site of a small patch of glass, which has deep hollows and strained Si. They leave out additions across a Si–O bond, by a rule made after the first results. On quartz, the one crystal, r²SCAN+rVV10's error was 5%. None of those adsorbates had Al or Cl. In 76 adsorptions of molecules on silicon and, less often, its oxide and nitride, mostly weak ones, the mean differences from our values corrected to CCSD(T) were 8% (0.05 eV) for r²SCAN+rVV10, 10% for rev-vdW-DF2, 12% for ωB97M-V, 15% for RPBE-D3 and 17% for HSE06-D3. In 70 random cases, two searches that were at least as thorough as this one differed by over 0.05 eV in five (by up to 1.2 eV, or about 50%), and in a sixth only one of them found a minimum with the molecule whole. So a lower structure is missed in a few per cent or more. In 25 cases, 1.3 to 2 times the area moved the energy by 0.02 eV on average (1%), and 0.19 at most. In 27 cases on nine crystalline faces, a slab half as thick again moved it by 0.01 eV on average (1%) and 0.08 at most, but on rutile TiO₂(110) the thickness moved it by up to 0.3 eV (12%)."}, "notes": ["The energies count from a single molecule, but its vapour can be largely dimers or larger clusters, from which it would bind less strongly."], "adsorption_energy_eV": {"CCSD(T)-corrected": -1.68, "RPA+rSE": -1.63, "RPA": -1.55, "r²SCAN+rVV10": -1.79, "rev-vdW-DF2": -1.54, "RPBE-D3": -1.42, "HSE06-D3": -1.82, "ωB97M-V": -1.75}, "agreement": "All the methods agree on the sign.", "by_how_much_each_binds_more_than_that_CCSD(T)_value_percent": {"RPA+rSE": -3, "RPA": -8, "r²SCAN+rVV10": 7, "rev-vdW-DF2": -8, "RPBE-D3": -15, "HSE06-D3": 8, "ωB97M-V": 4}, "parts_of_RPA+rSE_eV": {"without_correlation": -0.87, "RPA_correlation": -0.68, "single_excitations": -0.08}, "the_cluster": {"adsorption_energy_on_it_alone_eV": {"r²SCAN+rVV10": -1.58, "ωB97M-V": -1.5, "Hartree–Fock": -0.93, "MP2": -1.5, "RPA": -1.33, "RPA+rSE": -1.41, "CCSD(T)": -1.46}, "the_slab's_CCSD(T)_value_with_r²SCAN+rVV10_in_place_of_RPA+rSE_eV": -1.67, "whole_counterpoise_correction_of_extrapolated_MP2_eV": 0.025, "largest_T1_diagnostic": 0.011, "structure": {"about": "In Å, with z along the outward normal. The cluster's last 11 H are its caps.", "adsorbate": ["Al 0.00 0.00 0.00", "Cl -0.51 -2.07 0.05", "Cl 1.99 0.44 0.61", "Cl -1.47 1.28 0.79"], "cluster": ["O 0.71 0.50 -4.30", "O -1.28 -1.15 -3.54", "Si -2.86 -0.86 -3.33", "Si 1.44 -3.21 -3.25", "Si 4.06 1.50 -3.27", "Si 0.15 -0.49 -3.17", "O -3.00 0.69 -2.92", "O 1.20 -1.65 -2.85", "O -3.41 -1.82 -2.14", "O -0.76 2.79 -2.15", "O 0.88 -4.16 -2.05", "O 3.52 0.48 -2.12", "H -4.31 -1.71 -1.80", "H -1.61 2.93 -1.69", "H 0.36 -3.72 -1.36", "H 3.06 0.77 -1.31", "O -2.50 -4.36 -1.69", "O -0.01 0.43 -1.80", "O 4.63 -1.94 -1.73", "H -2.81 -3.43 -1.72", "H -0.32 1.41 -1.96", "H 4.21 -1.06 -1.74", "H 1.44 0.55 -4.92", "H -3.56 -1.14 -4.61", "H 0.75 -3.54 -4.52", "H 2.91 -3.40 -3.40", "H 3.35 1.18 -4.54", "H 5.52 1.30 -3.45", "H 3.84 2.91 -2.87", "H -3.61 1.42 -3.02", "H -0.45 3.41 -2.82", "H -2.46 -4.85 -2.52", "H 4.55 -2.45 -2.54"]}}, "run_times": ["r²SCAN+rVV10 and ωB97M-V on capped clusters or the free adsorbate, in a quadruple-zeta basis, in the DFT code (37 atoms): 12 s on one H100.", "r²SCAN+rVV10 and ωB97M-V on capped clusters or the free adsorbate, in a quadruple-zeta basis, in the DFT code (4 atoms): 3 s on 16 vCPUs (AMD EPYC).", "MP2 on capped clusters or the adsorbate, in triple- and quadruple-zeta bases, in the DFT code (37 atoms): 86 s on one H100.", "MP2 on capped clusters or the adsorbate, in triple- and quadruple-zeta bases, in the DFT code (4 atoms): 4 s on 16 vCPUs (AMD EPYC).", "the RPA on PBEsol's orbitals, for capped clusters or the adsorbate, in triple- and quadruple-zeta bases, in the DFT code (33 atoms): 79 s on one H100.", "the RPA on PBEsol's orbitals, for capped clusters or the adsorbate, in triple- and quadruple-zeta bases, in the DFT code (4 atoms): 5 s on 16 vCPUs (AMD EPYC).", "CCSD(T) on capped clusters or the free adsorbate, in a triple-zeta basis, in the DFT code (37 atoms): 32 s on one H100.", "CCSD(T) on capped clusters or the free adsorbate, in a triple-zeta basis, in the DFT code (4 atoms): 4 s on 16 vCPUs (AMD EPYC).", "the RPA on PBEsol's orbitals, in the DFT code, 2 runs (120 to 124 atoms): 53 to 57 s each on one H100.", "the RPA on PBEsol's orbitals, for the free adsorbate, in the DFT code (4 atoms): 21 s on one H100."]}